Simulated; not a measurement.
{"title": "Ligand's removal by adsorbed hydrogen, on bare Pt(111): first CpH dissociates at a bond to H; and in this step the two parts join again and leave", "sort": "ligand's removal by adsorbed hydrogen", "process": "Steps of this sort occur in the reducing step of a metal's deposition. These molecules and this surface are one of many combinations that were calculated for comparison, and need not be a working process.", "equation": "C₅H₅* + H* → CpH", "notation": "A star marks what is bound to the surface.", "surface": "bare Pt(111), carrying the product of CpH → C₅H₅* + H*", "molecules": ["CpH, cyclopentadiene"], "series": [{"series": "on several surfaces: first CpH dissociates at a bond to H; and in this step the two parts join again and leave", "what_changes": "the surface", "here": "bare Pt(111)"}, {"series": "on bare Pt(111): first HL dissociates at a bond to H; and in this step the two parts join again and leave", "what_changes": "the ligand L", "here": "Cp"}], "method": {"slab": "The slab was cut from the bulk crystal, with 4 atomic layers. The lowest 2 are held at the bulk's places. The cell has r²SCAN+rVV10's own lattice constants. For this record DFT relaxed all but the 32 held atoms of the slab's 75 (Pt₆₄C₅H₆), in a periodic cell of 11.10 by 11.10 Å at 120° (1.07 nm²) that is 22.5 Å high.", "dft": "Plane-wave PAW DFT in our DFT code, with a cutoff of 570 eV (around which the plane waves fade out), a 3×3 mesh of k-points centred on Γ, Gaussian smearing of 0.2 eV and a dipole correction. Each gas is one molecule in a box, at the same cutoff. Structures were converged on r²SCAN+rVV10's own forces, to 0.03 eV/Å unless a doubt says otherwise, by our optimiser, in which a learned potential only chooses the next point. Each energy is then a single point with a search for lower electronic states, magnetic ones included. The values in rev-vdW-DF2 and RPBE are such single points on r²SCAN+rVV10's structures, and not those methods' own minima or saddles. RPBE has no dispersion term, so can put a state that dispersion binds, as it does a large adsorbed molecule, far too high.", "search": "Paths were searched with the potential PET-MAD (PET-MAD-S 1.6, learned from r²SCAN without spin), with D3(BJ) added. From 5 choices of reacting atoms it relaxed 194 poses with the bonds half made, tried to climb from 6 of them to saddles, and drove the bonds from 20 other starts, and found 26 paths, repeats included. A second learned potential made 130 further searches for saddles. 8 of the lowest paths were then tried in DFT. The record gives one that runs downhill from the gas if there is one, and otherwise the lowest, preferring those without side reactions. Each saddle has a negative curvature in DFT, and was followed down on both sides. A lower path, or another reaction altogether, may exist.", "zero_point_terms": "They are harmonic, from the vibrations of 15 atoms at and around the reacting bonds, with all the others held. Each is for r²SCAN+rVV10's own states, and needn't suit a method whose value is between others.", "warnings": "The optimiser's points go through the program's interface for dynamics, which can warn of a trajectory's energy whenever the search jumps to an unrelated structure. A real change of electronic state at a given structure shows against its single point, and is then listed as a doubt."}, "known_errors": ["Too few measurements were found to check this sort of step. Against the barrier to H₂'s desorption from Cu(111), derived from experiments, r²SCAN+rVV10 was 0.10 eV too high (11% of its size). On the same structures the error was 0.01 eV (1%) in rev-vdW-DF2, 0.01 eV (1%) in RPBE.", "In 97 random steps of this kind, searched with one potential, a second search with twice the tries found a path more than 0.1 eV lower, or one with no barrier, in 16, where barriers averaged 0.9 eV. Three slower ones hadn't ended, and neither search can find a mechanism that wasn't among its routes.", "On our structures, mostly of non-metals, VASP's single points repeated 133 of r²SCAN+rVV10's barriers to 0.008 eV on average (1% of their mean size), and 159 reaction energies to 0.012 eV (1%). A finer k-mesh moved such values by under 0.01 eV on average (under 1%), and by 0.17 eV at most.", "Energies are electronic ones, extrapolated to no smearing, with no zero-point, thermal or entropy terms and no spin–orbit coupling. They hold for this slab and coverage, and the slab's size wasn't varied for this case."], "doubts": ["Some of these results are doubtful; see the notes after them."], "reacting_bonds": {"site_and_mechanism": "from neighbouring sites", "bonds_to_form": ["H72–C66"], "bonds_free_to_break_or_stay": ["H72–Pt63", "C65–Pt55", "C66–Pt55", "C67–Pt60", "C68–Pt59", "C69–Pt59"]}, "outcome": "One saddle was found on the path. The path's largest rise is from the surface before the step to the products apart.", "values": [{"quantity": "barrier", "definition": "The energy of the saddle less that of the surface before the step. The path itself starts 0.15 eV above the latter, and no barrier between those two was calculated.", "eV": {"r²SCAN+rVV10": 0.96, "rev-vdW-DF2": 0.84, "RPBE": 0.8}, "agreement": "The slab's 2 methods with dispersion span 0.12 eV, or 12% of r²SCAN+rVV10's value.", "zero_point_term_to_add_eV": {"r²SCAN+rVV10": -0.07}}, {"quantity": "reverse barrier", "definition": "The energy of the saddle less that of the path's end.", "eV": {"r²SCAN+rVV10": 0.79, "rev-vdW-DF2": 0.77, "RPBE": 0.86}, "agreement": "The slab's 2 methods with dispersion span 0.02 eV, or 3% of r²SCAN+rVV10's value.", "zero_point_term_to_add_eV": {"r²SCAN+rVV10": -0.18}}, {"quantity": "largest rise", "definition": "Each method's own largest rise from one state to a later one, between the reactants and the products, among the states that it calculated. In r²SCAN+rVV10 it's from the surface before the step to the products apart.", "eV": {"r²SCAN+rVV10": 2.82, "rev-vdW-DF2": 2.28, "RPBE": 0.8}, "agreement": "The slab's 2 methods with dispersion span 0.54 eV, or 19% of r²SCAN+rVV10's value.", "zero_point_term_to_add_eV": {"r²SCAN+rVV10": 0.06}}, {"quantity": "reaction energy", "definition": "The energy of the products apart less that of the surface before the step. It's negative where the step releases energy. The surface after was relaxed from this path's end, and may not be in its lowest form.", "eV": {"r²SCAN+rVV10": 2.82, "rev-vdW-DF2": 2.28, "RPBE": 0.66}, "agreement": "The slab's 2 methods with dispersion agree on the sign, and span 0.54 eV, or 19% of r²SCAN+rVV10's value. RPBE, without dispersion, has the same sign as r²SCAN+rVV10.", "zero_point_term_to_add_eV": {"r²SCAN+rVV10": 0.06}}, {"quantity": "reaction energy before anything leaves", "definition": "The energy of the path's end less that of the surface before the step.", "eV": {"r²SCAN+rVV10": 0.18, "rev-vdW-DF2": 0.08, "RPBE": -0.06}, "agreement": "The slab's 2 methods with dispersion agree on the sign, and span 0.10 eV, or 56% of r²SCAN+rVV10's value. RPBE, without dispersion, has the opposite sign to r²SCAN+rVV10.", "zero_point_term_to_add_eV": {"r²SCAN+rVV10": 0.11}}, {"quantity": "desorption energy of what leaves", "definition": "The energy of the products apart less that of the path's end. It includes the surface's relaxation afterwards, and no barrier to it was searched for.", "eV": {"r²SCAN+rVV10": 2.64, "rev-vdW-DF2": 2.21, "RPBE": 0.73}, "agreement": "The slab's 2 methods with dispersion agree on the sign, and span 0.43 eV, or 16% of r²SCAN+rVV10's value. RPBE, without dispersion, has the same sign as r²SCAN+rVV10.", "zero_point_term_to_add_eV": {"r²SCAN+rVV10": -0.05}}], "rate_constants": {"about": "log₁₀ of rates in s⁻¹ over one saddle at one site, by harmonic transition-state theory. Each takes its method's energies, and r²SCAN+rVV10's quantum vibrations of the atoms that the zero-point terms cover, with those under 50 cm⁻¹ raised to that. The spread is that of the methods with dispersion. It isn't the whole error, since tunnelling, other paths, anharmonic motion and the other atoms' entropy are left out. None is given where a barrier is too low for the theory, or from a molecule that the method binds by under 3kT. They haven't been checked against measurements, and aren't rates of growth or etching.", "tables": [{"of": "From the surface before the step over the saddle. The products lie above this saddle, so the whole step can be far slower.", "rates": [{"celsius": 100, "log10_per_second": {"r²SCAN+rVV10": 0.7, "rev-vdW-DF2": 2.3, "RPBE": 2.9}, "spread_in_decades": 1.6}, {"celsius": 200, "log10_per_second": {"r²SCAN+rVV10": 3.3, "rev-vdW-DF2": 4.6, "RPBE": 5.0}, "spread_in_decades": 1.3}, {"celsius": 300, "log10_per_second": {"r²SCAN+rVV10": 5.0, "rev-vdW-DF2": 6.1, "RPBE": 6.4}, "spread_in_decades": 1.1}, {"celsius": 400, "log10_per_second": {"r²SCAN+rVV10": 6.2, "rev-vdW-DF2": 7.1, "RPBE": 7.4}, "spread_in_decades": 0.9}]}, {"of": "Backwards from the path's end over the saddle. The molecule can desorb instead, so this doesn't rank gases by how readily they react.", "rates": [{"celsius": 100, "log10_per_second": {"r²SCAN+rVV10": 4.8, "rev-vdW-DF2": 5.0, "RPBE": 3.7}, "spread_in_decades": 0.2}, {"celsius": 200, "log10_per_second": {"r²SCAN+rVV10": 6.6, "rev-vdW-DF2": 6.8, "RPBE": 5.8}, "spread_in_decades": 0.2}, {"celsius": 300, "log10_per_second": {"r²SCAN+rVV10": 7.8, "rev-vdW-DF2": 8.0, "RPBE": 7.2}, "spread_in_decades": 0.2}, {"celsius": 400, "log10_per_second": {"r²SCAN+rVV10": 8.7, "rev-vdW-DF2": 8.9, "RPBE": 8.1}, "spread_in_decades": 0.2}]}]}, "notes": ["A separate search over sites and conformers found no product of this equation alone that lies more than 0.05 eV below this path's."], "states": {"about": "All of these are r²SCAN+rVV10's, unless a key names another method. An atom's number is its place in the cell, and a bonded neighbour is any atom within about 1.3 times the sum of the covalent radii, which at a saddle can be a mere contact. Energies count from the surface before the step, with any arriving gas far away. An imaginary wavenumber is from DFT's curvature along a direction that the optimiser's model gave, so its size is a lower limit. Where a molecule has no bound empty level, its LUMO is a state of its box. A d band's centre is taken from 10 eV below the Fermi level to 5 eV above. The dipole is the whole cell's, and is positive where its positive end is on top.", "in_order": [{"state": "the surface before the step", "is": "a minimum", "energy_eV": 0.0, "lengths_Å": {"H72–C66": 5.62, "H72–Pt63": 1.54, "C65–Pt55": 2.18, "C66–Pt55": 2.19, "C67–Pt60": 2.09, "C68–Pt59": 2.2, "C69–Pt59": 2.18}, "bonded_neighbours_Å": {"Pt55": "C65 2.18, C66 2.19, 9 Pt at 2.76 to 2.92", "Pt59": "C69 2.18, C68 2.20, 9 Pt at 2.77 to 2.92", "Pt60": "C67 2.09, 9 Pt at 2.75 to 2.86", "Pt63": "H72 1.54, 9 Pt at 2.72 to 2.88", "C65": "H70 1.08, C66 1.43, C69 1.48, Pt55 2.18", "C66": "H71 1.08, C65 1.43, C67 1.49, Pt55 2.19", "C67": "H73 1.09, C68 1.49, C66 1.49, Pt60 2.09", "C68": "H74 1.08, C69 1.43, C67 1.49, Pt59 2.20", "C69": "H75 1.08, C68 1.43, C65 1.48, Pt59 2.18", "H72": "Pt63 1.54"}, "bader_charges_e": {"Pt55": 0.06, "Pt59": 0.07, "Pt60": 0.06, "Pt63": -0.02, "C65": -0.06, "C66": -0.06, "C67": -0.04, "C68": -0.06, "C69": -0.06, "H72": 0.0}, "work_function_eV": 4.57, "d_band_centres_from_the_fermi_level_eV": {"Pt55": -2.98, "Pt59": -2.97, "Pt60": -2.84, "Pt63": -2.99}, "dipole_e_Å": 0.73}, {"state": "the path's start", "is": "a minimum", "energy_eV": 0.15, "lengths_Å": {"H72–C66": 2.84, "H72–Pt63": 4.78, "C65–Pt55": 2.23, "C66–Pt55": 2.17, "C67–Pt60": 2.17, "C68–Pt59": 2.82, "C69–Pt59": 2.08}, "other_bonds_since_the_reactants": "Pt56–H72 and Pt60–C68 formed"}, {"state": "the saddle", "is": "a saddle", "energy_eV": 0.96, "lengths_Å": {"H72–C66": 1.65, "H72–Pt63": 5.03, "C65–Pt55": 2.14, "C66–Pt55": 2.85, "C67–Pt60": 2.22, "C68–Pt59": 2.8, "C69–Pt59": 2.09}, "angles_deg": {"Pt63–H72–C66": 133, "Pt55–C66–H72": 73}, "imaginary_wavenumber_per_cm": 740, "bonded_neighbours_Å": {"Pt55": "C65 2.14, 9 Pt at 2.74 to 2.95", "Pt59": "C69 2.09, 9 Pt at 2.76 to 2.88", "Pt60": "C68 2.22, C67 2.22, 9 Pt at 2.73 to 2.96", "Pt63": "9 Pt at 2.74 to 2.81", "C65": "H70 1.09, C66 1.46, C69 1.51, Pt55 2.14", "C66": "H71 1.09, C67 1.45, C65 1.46", "C67": "H73 1.08, C68 1.43, C66 1.45, Pt60 2.22", "C68": "H74 1.08, C67 1.43, C69 1.48, Pt60 2.22", "C69": "H75 1.09, C68 1.48, C65 1.51, Pt59 2.09", "H72": "Pt56 1.60"}, "bader_charges_e": {"Pt55": 0.06, "Pt59": 0.05, "Pt60": 0.06, "Pt63": -0.07, "C65": -0.05, "C66": -0.04, "C67": -0.04, "C68": -0.06, "C69": -0.04, "H72": 0.04}, "work_function_eV": 4.5, "dipole_e_Å": 0.78, "other_bonds_since_the_reactants": "Pt56–H72 formed"}, {"state": "the path's end", "is": "a minimum", "energy_eV": 0.18, "lengths_Å": {"H72–C66": 1.09, "H72–Pt63": 5.35, "C65–Pt55": 2.09, "C66–Pt55": 2.95, "C67–Pt60": 2.16, "C68–Pt59": 2.8, "C69–Pt59": 2.1}, "bonded_neighbours_Å": {"Pt55": "C65 2.09, 9 Pt at 2.75 to 2.88", "Pt59": "C69 2.10, 9 Pt at 2.75 to 2.88", "Pt60": "C67 2.16, C68 2.24, 9 Pt at 2.75 to 2.97", "Pt63": "9 Pt at 2.76 to 2.81", "C65": "H70 1.09, C69 1.51, C66 1.53, Pt55 2.09", "C66": "H72 1.09, H71 1.10, C67 1.51, C65 1.53", "C67": "H73 1.08, C68 1.42, C66 1.51, Pt60 2.16", "C68": "H74 1.09, C67 1.42, C69 1.48, Pt60 2.24", "C69": "H75 1.09, C68 1.48, C65 1.51, Pt59 2.10", "H72": "C66 1.09"}, "bader_charges_e": {"Pt55": 0.06, "Pt59": 0.05, "Pt60": 0.06, "Pt63": -0.07, "C65": -0.04, "C66": 0.05, "C67": -0.05, "C68": -0.07, "C69": -0.05, "H72": 0.03}, "work_function_eV": 4.65, "dipole_e_Å": 0.68, "other_bonds_since_the_reactants": "Pt60–C68 formed"}, {"state": "the surface after the step", "is": "a minimum", "bonded_neighbours_Å": {"Pt55": "9 Pt at 2.77 to 2.79", "Pt59": "9 Pt at 2.77 to 2.79", "Pt60": "9 Pt at 2.77 to 2.79", "Pt63": "9 Pt at 2.78 to 2.79"}, "bader_charges_e": {"Pt55": -0.05, "Pt59": -0.05, "Pt60": -0.05, "Pt63": -0.05}, "work_function_eV": 5.82, "dipole_e_Å": 0.0}, {"state": "the leaving gas", "is": "a molecule of C₅H₆", "lengths_Å": {"H72–C66": 1.1}, "bonded_neighbours_Å": {"C65": "H70 1.08, C69 1.35, C66 1.50", "C66": "H72 1.10, H71 1.10, C65 1.50, C67 1.50", "C67": "H73 1.08, C68 1.35, C66 1.50", "C68": "H74 1.08, C67 1.35, C69 1.46", "C69": "H75 1.08, C65 1.35, C68 1.46", "H72": "C66 1.10"}, "bader_charges_e": {"C65": -0.05, "C66": 0.02, "C67": -0.05, "C68": -0.04, "C69": -0.04, "H72": 0.03}, "homo_lumo_gap_eV": {"r²SCAN+rVV10": 4.15}}]}, "structures": {"about": "Positions in Å of the reacting groups and the atoms that hold them, with the vacuum along +z. The slab is periodic in its plane, so two bonded atoms may be printed a cell apart. The minima and saddles are r²SCAN+rVV10's.", "the path's start": "Pt55 5.50 1.60 12.99; Pt56 4.03 4.08 12.89; Pt59 8.36 1.58 12.84; Pt60 6.91 4.05 12.99; Pt63 11.10 1.61 12.78; C65 6.51 1.29 14.95; C66 5.55 2.35 15.02; C67 6.30 3.63 15.02; C68 7.69 3.33 14.94; C69 7.88 1.86 14.84; H70 6.33 0.27 15.28; H71 4.57 2.25 15.45; H72 3.62 4.31 14.37; H73 5.88 4.53 15.45; H74 8.48 3.99 15.28; H75 8.67 1.40 15.42", "the saddle": "Pt55 5.52 1.56 12.89; Pt56 4.11 4.00 12.86; Pt59 8.29 1.58 12.88; Pt60 6.96 4.13 12.97; Pt63 11.09 1.61 12.79; C65 6.11 1.78 14.93; C66 5.53 3.06 15.32; C67 6.54 4.08 15.16; C68 7.79 3.45 14.91; C69 7.61 1.98 14.82; H70 5.76 0.87 15.42; H71 4.73 3.13 16.05; H72 4.30 3.64 14.40; H73 6.42 5.10 15.51; H74 8.75 3.90 15.15; H75 8.24 1.35 15.45", "the path's end": "Pt55 5.53 1.60 12.92; Pt56 4.10 4.05 12.76; Pt59 8.28 1.61 12.89; Pt60 6.90 4.13 12.99; Pt63 11.09 1.63 12.79; C65 6.12 1.74 14.92; C66 5.52 3.02 15.50; C67 6.52 4.08 15.11; C68 7.78 3.45 14.93; C69 7.61 1.99 14.85; H70 5.83 0.81 15.39; H71 5.52 2.95 16.60; H72 4.49 3.23 15.20; H73 6.43 5.10 15.48; H74 8.74 3.92 15.14; H75 8.27 1.36 15.45"}, "notes_on_the_results": {"doubts": ["The program warned of the electronic state or energy of the surface before the step (unconfirmed nonmagnetic state).", "The program warned of the electronic state or energy of the path's start (unconfirmed nonmagnetic state).", "The program warned of the electronic state or energy of the saddle (unconfirmed nonmagnetic state).", "The program warned of the electronic state or energy of the path's end (unconfirmed nonmagnetic state).", "The program warned of the electronic state or energy of the surface after the step (unconfirmed nonmagnetic state)."]}, "run_times": ["search for the lowest product with the learned potential PET-MAD and D3(BJ), 2 runs (75 atoms): 79 to 411 s each on 16 vCPUs (AMD EPYC, Intel Xeon).", "first guesses at the step's saddles with the learned potential PET-MAD and D3(BJ), 2 runs (75 atoms): 256 to 373 s each on 16 vCPUs (AMD EPYC, Intel Xeon).", "relaxations with a learned potential, and not DFT, 2 runs (64 to 75 atoms): 2 to 66 s each on one shared H100.", "checks of the proposed structures with the learned potential PET-MAD and D3(BJ), 3 runs (75 atoms): 20 to 187 s each on 8 vCPUs (AMD EPYC, Intel Xeon).", "r²SCAN+rVV10 relaxation in our DFT code, with the learned potential PET-MAD choosing the steps, 9 runs (64 to 75 atoms): 126 to 742 s each on 16 vCPUs (AMD EPYC, Intel Xeon).", "r²SCAN+rVV10 single point in our DFT code, with a search for lower electronic states, 12 runs (64 to 75 atoms): 1,340 to 5,319 s each on 16 vCPUs (AMD EPYC, Intel Xeon, Intel Xeon Platinum 8488C).", "r²SCAN+rVV10 relaxation of a molecule in our DFT code, with the learned potential PET-MAD choosing the steps, 3 runs (11 atoms): 20 to 23 s each on 8 vCPUs (AMD EPYC).", "r²SCAN+rVV10 single point of a molecule in our DFT code, with a search for lower electronic states, 3 runs (11 atoms): 28 to 34 s each on 8 vCPUs (AMD EPYC).", "search for the step's paths with the learned potential PET-MAD and D3(BJ) (75 atoms): 2,659 s on 16 vCPUs (AMD EPYC).", "searches for saddles and their ends with a learned potential, and not DFT, 3 runs (75 atoms): 3 to 216 s each on one shared H100.", "turning groups about their bonds, with no energies: 2 s on 4 vCPUs (AMD EPYC).", "r²SCAN+rVV10 search for saddles and their ends in our DFT code, with the learned potential PET-MAD choosing the steps (75 atoms): 3,663 s on 16 vCPUs (AMD EPYC).", "rev-vdW-DF2 single point of a molecule in our DFT code, with a search for lower electronic states (11 atoms): 60 s on 8 vCPUs (Intel Xeon).", "RPBE single point of a molecule in our DFT code, with a search for lower electronic states (11 atoms): 33 s on 8 vCPUs (Intel Xeon).", "rev-vdW-DF2 single point in our DFT code, with a search for lower electronic states (75 atoms): 827 s on 16 vCPUs (Intel Xeon).", "RPBE single point in our DFT code, with a search for lower electronic states (75 atoms): 958 s on 16 vCPUs (Intel Xeon).", "rev-vdW-DF2 single points on 3 structures in our DFT code, with a search for lower electronic states (75 atoms): 2,239 s on 16 vCPUs (Intel Xeon).", "RPBE single points on 3 structures in our DFT code, with a search for lower electronic states (75 atoms): 1,412 s on 16 vCPUs (Intel Xeon 6975P-C).", "r²SCAN+rVV10 force constants by finite differences in our DFT code, 4 runs (64 to 75 atoms): 1,282 to 7,002 s each on 16 vCPUs (Intel Xeon, Intel Xeon 6975P-C).", "r²SCAN+rVV10 force constants by finite differences in our DFT code (11 atoms): 940 s on 8 vCPUs (Intel Xeon)."]}